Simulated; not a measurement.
{"pair": "Fe–Pb", "atomic_numbers": [26, 82], "series": ["Short-range repulsion between Fe and another atom", "Short-range repulsion between Pb and another atom"], "about": "The energy of two neutral atoms as they're pushed together, over that of the separate atoms in the same method. It sets how an ion scatters and slows in plasma etching, sputtering and implantation. Each value is that of the lowest electronic state found with the nuclei at rest. A real collision can be too fast to stay in that state, and can eject electrons, and in a solid the neighbours change the last few eV.", "method": "All-electron calculations in PySCF, spin-unrestricted, with scalar relativity (spin-free X2C), Gaussian nuclei, density fitting and no spin–orbit coupling. The basis is Dyall's uncontracted all-electron triple-zeta one, to which we added even-tempered diffuse functions, and d and f functions in its gaps. It has no counterpoise correction. Of the functionals, r²SCAN is the main one, and only ωB97M-V has a term for dispersion.", "search": "At each distance r²SCAN searched the spins and the numbers of filled σ, π, δ and φ orbitals, in the like double-zeta basis, with real orbitals and the symmetry C2v. It moved one electron at a time, tried the neighbouring distances' configurations and orbitals, and tried opposite spins on the two atoms. The other methods ranked up to twelve of its configurations within 2 eV of its lowest, in that basis. Its own lowest few and each of theirs were then run in the triple-zeta basis, where each method gives its lowest. They all start from r²SCAN's orbitals, so they can miss a state that it puts higher or lacks, as where Hartree–Fock would part the two spins further, or slide into another of the same symmetry. No solution's stability was tested, so one may be a saddle point, and too high. For each free atom, up to eight within 2 eV were run in every method. A d-block atom was also run from every high-spin filling of its s and d orbitals, and of their hybrids. Under about 100 eV, Hartree–Fock then made a like search of its own for the pair, and gives the lower of its two results. MP2 and CCSD(T) weren't run on that search's states.", "correlated_methods": "CCSD(T) is unrestricted MP2 in the triple-zeta basis, plus the difference between CCSD(T) and MP2 in the double-zeta one, without its highest empty orbitals. For the pair it's the lowest over the configurations that are lowest in r²SCAN, ωB97M-V or MP2. A run with an amplitude over 0.6 has broken down, and isn't counted, for the pair or for an atom. CCSD(T) also needs the same Hartree–Fock determinant in both bases. So under 100 eV it isn't given where a jump in the difference between their MP2 correlation energies suggests otherwise, as at about 0.2% of points. MP2 and CCSD(T) correlate the outer 22 of the 108 electrons, and are given only at distances where a gap still lies between those and the rest. In MP2 tests of four heavy pairs that freeze shallow shells, that raised the repulsion by up to 4% at 20 to 110 eV, and by up to 16% at a few eV.", "formulas": "ZBL, Kr–C and Molière aren't calculations of this pair. They're the general screened Coulomb formulas that simulators of sputtering and implantation use, with the last two on Firsov's screening length, as in SDTrimSP's manual (Mutzke et al., report IPP 2019-02).", "numerical_checks": "A sample of 89 pairs was searched again, about twice as widely. Atoms with open d shells are the hardest to search, and there is one such atom in 39 of those pairs, and two in 14. Of the sample's 1845 distances, the second search was over 0.05 eV lower at 5 (at worst by 0.08 eV, for Mg–La at 2.2 Å, or 4% of its energy of 2.11 eV), and the first at 4 (at worst by 0.12 eV, for Br–Zr at 2 Å, or 7.1% of its energy of -1.67 eV). At 24 test geometries of 12 pairs, a much finer grid, exact integrals on the same density, and dropping fewer nearly dependent functions each moved r²SCAN's repulsion by at most 0.004 eV, and at most 0.7%.", "lab_check": "This sort of pair hasn't been checked against measurements, which we have only for pairs of noble gases. Pairs of noble gases missed our check against 26 curves of 14 pairs, which were fitted to the scattering of fast beams between 1954 and 1974, and mostly come from one review (Leonas, Sov. Phys. Usp. 15, 266 (1973)). At the middles of those curves, from 0.4 to 78 eV, r²SCAN's closest approach is off by a mean 5.4% (the mark was 5%, the signed mean is +3.7% and the worst 13%), CCSD(T)'s by 5.4% and the ZBL formula's by 9.7%. In its changes between pairs, of a mean 0.61 Å, r²SCAN is off by 21% (the mark was a third), with the right sign in 219 of the 222 over 0.1 Å.", "doubts": ["All the methods lack spin–orbit coupling, which is strong in Pb. In rough tests of six pairs with W, Pt, Pb or Bi (smeared r²SCAN without spin, in the double-zeta basis), it raised the repulsion by 8 to 48% at 2 to 5 eV, and moved it by up to 5% near 35 eV, and by at most 0.6% over 200 eV. So the last few eV are probably too low, and the free atom's spin needn't be the real one's.", "Some of these results are doubtful; see the notes after them."], "free_atoms_in_r²SCAN": {"Fe": {"spin": 4, "highest_filled_level_eV": -4.53}, "Pb": {"spin": 2, "highest_filled_level_eV": -4.2}}, "energies_eV": [{"distance_Å": 0.35, "r²SCAN": 7642.8, "LDA": 7623.2, "PBE0": 7637.5, "ωB97M-V": 7642.0, "Hartree–Fock": 7649.4, "ZBL": 8309.8, "Kr–C": 7544.0, "Molière": 8526.1}, {"distance_Å": 0.4, "r²SCAN": 5217.6, "LDA": 5201.4, "PBE0": 5213.6, "ωB97M-V": 5217.0, "Hartree–Fock": 5223.0, "ZBL": 5738.3, "Kr–C": 5166.6, "Molière": 6106.5}, {"distance_Å": 0.45, "r²SCAN": 3689.8, "LDA": 3676.1, "PBE0": 3686.8, "ωB97M-V": 3689.7, "Hartree–Fock": 3695.8, "ZBL": 4074.1, "Kr–C": 3633.2, "Molière": 4467.3}, {"distance_Å": 0.5, "r²SCAN": 2672.0, "LDA": 2659.9, "PBE0": 2669.7, "ωB97M-V": 2672.3, "Hartree–Fock": 2678.9, "ZBL": 2958.5, "Kr–C": 2611.6, "Molière": 3319.5}, {"distance_Å": 0.6, "r²SCAN": 1436.2, "LDA": 1427.1, "PBE0": 1434.7, "ωB97M-V": 1436.8, "Hartree–Fock": 1442.6, "ZBL": 1644.1, "Kr–C": 1421.9, "Molière": 1894.6}, {"distance_Å": 0.7, "r²SCAN": 802.8, "LDA": 795.7, "PBE0": 801.9, "ωB97M-V": 803.5, "Hartree–Fock": 809.2, "ZBL": 963.1, "Kr–C": 816.4, "Molière": 1115.0}, {"distance_Å": 0.8, "r²SCAN": 474.9, "LDA": 469.3, "PBE0": 474.7, "ωB97M-V": 476.2, "Hartree–Fock": 482.1, "MP2": 475.8, "CCSD(T)": 476.9, "ZBL": 586.6, "Kr–C": 487.1, "Molière": 670.5}, {"distance_Å": 0.9, "r²SCAN": 295.0, "LDA": 290.1, "PBE0": 295.1, "ωB97M-V": 296.4, "Hartree–Fock": 303.3, "MP2": 296.1, "CCSD(T)": 297.4, "ZBL": 368.6, "Kr–C": 298.8, "Molière": 409.7}, {"distance_Å": 1.0, "r²SCAN": 189.5, "LDA": 184.9, "PBE0": 189.8, "ωB97M-V": 190.8, "Hartree–Fock": 198.0, "MP2": 190.6, "CCSD(T)": 191.9, "ZBL": 237.6, "Kr–C": 187.2, "Molière": 253.5}, {"distance_Å": 1.1, "r²SCAN": 123.6, "LDA": 119.9, "PBE0": 124.1, "ωB97M-V": 125.0, "Hartree–Fock": 131.4, "MP2": 124.1, "CCSD(T)": 125.8, "ZBL": 156.7, "Kr–C": 119.1, "Molière": 158.4}, {"distance_Å": 1.2, "r²SCAN": 80.97, "LDA": 77.11, "PBE0": 81.62, "ωB97M-V": 82.3, "Hartree–Fock": 88.47, "MP2": 81.43, "CCSD(T)": 82.92, "ZBL": 105.4, "Kr–C": 76.63, "Molière": 99.84}, {"distance_Å": 1.3, "r²SCAN": 52.63, "LDA": 48.74, "PBE0": 53.41, "ωB97M-V": 53.96, "Hartree–Fock": 59.36, "MP2": 53.38, "CCSD(T)": 54.11, "ZBL": 72.19, "Kr–C": 49.78, "Molière": 63.36}, {"distance_Å": 1.4, "r²SCAN": 34.25, "LDA": 30.75, "PBE0": 35.13, "ωB97M-V": 35.57, "Hartree–Fock": 39.93, "MP2": 34.3, "CCSD(T)": 35.73, "ZBL": 50.28, "Kr–C": 32.58, "Molière": 40.45}, {"distance_Å": 1.5, "r²SCAN": 21.64, "LDA": 19.08, "PBE0": 22.58, "ωB97M-V": 23.04, "Hartree–Fock": 26.8, "MP2": 22.9, "CCSD(T)": 22.98, "ZBL": 35.56, "Kr–C": 21.45, "Molière": 25.96}, {"distance_Å": 1.6, "r²SCAN": 13.49, "LDA": 11.12, "PBE0": 14.42, "ωB97M-V": 14.83, "Hartree–Fock": 18.19, "MP2": 14.44, "CCSD(T)": 14.71, "ZBL": 25.49, "Kr–C": 14.2, "Molière": 16.73}, {"distance_Å": 1.8, "r²SCAN": 4.554, "LDA": 2.5, "PBE0": 5.165, "ωB97M-V": 5.571, "Hartree–Fock": 8.31, "MP2": 5.342, "CCSD(T)": 5.526, "ZBL": 13.58, "Kr–C": 6.295, "Molière": 7.029}, {"distance_Å": 2.0, "r²SCAN": 0.353, "LDA": -1.368, "PBE0": 0.927, "ωB97M-V": 1.342, "Hartree–Fock": 3.385, "MP2": 1.622, "CCSD(T)": 1.249, "ZBL": 7.522, "Kr–C": 2.828, "Molière": 2.99}, {"distance_Å": 2.2, "r²SCAN": -1.379, "LDA": -2.772, "PBE0": -0.832, "ωB97M-V": -0.399, "Hartree–Fock": 1.081, "MP2": 0.043, "CCSD(T)": -0.476, "ZBL": 4.294, "Kr–C": 1.283, "Molière": 1.285}, {"distance_Å": 2.4, "r²SCAN": -1.978, "LDA": -3.093, "PBE0": -1.466, "ωB97M-V": -1.0, "Hartree–Fock": 0.028, "MP2": -0.683, "CCSD(T)": -1.061, "ZBL": 2.508, "Kr–C": 0.587, "Molière": 0.557}], "closest_approach": {"about": "The turning point of a head-on collision with that energy in the centre-of-mass frame, by interpolating each method's energies.", "values": [{"energy_eV": 1, "distance_Å": {"r²SCAN": 1.955, "LDA": 1.859, "PBE0": 1.994, "ωB97M-V": 2.028, "Hartree–Fock": 2.209, "MP2": 2.061, "CCSD(T)": 2.02, "ZBL": 2.757, "Kr–C": 2.264, "Molière": 2.26}, "formulas'_errors_in_%_of_r²SCAN's_distance": {"ZBL": 41.0, "Kr–C": 15.8, "Molière": 15.6}, "of_the_methods_but_Hartree–Fock": {"spread_in_%_of_r²SCAN's_distance": 10.3, "against_ZBL": "all stop the atoms closer together"}}, {"energy_eV": 3, "distance_Å": {"r²SCAN": 1.857, "LDA": 1.783, "PBE0": 1.882, "ωB97M-V": 1.9, "Hartree–Fock": 2.025, "MP2": 1.905, "CCSD(T)": 1.897, "ZBL": 2.333, "Kr–C": 1.985, "Molière": 1.999}, "formulas'_errors_in_%_of_r²SCAN's_distance": {"ZBL": 25.6, "Kr–C": 6.9, "Molière": 7.7}, "of_the_methods_but_Hartree–Fock": {"spread_in_%_of_r²SCAN's_distance": 6.6, "against_ZBL": "all stop the atoms closer together"}}, {"energy_eV": 10, "distance_Å": {"r²SCAN": 1.66, "LDA": 1.618, "PBE0": 1.676, "ωB97M-V": 1.685, "Hartree–Fock": 1.754, "MP2": 1.676, "CCSD(T)": 1.683, "ZBL": 1.902, "Kr–C": 1.686, "Molière": 1.718}, "formulas'_errors_in_%_of_r²SCAN's_distance": {"ZBL": 14.6, "Kr–C": 1.5, "Molière": 3.5}, "of_the_methods_but_Hartree–Fock": {"spread_in_%_of_r²SCAN's_distance": 4.0, "against_ZBL": "all stop the atoms closer together"}}, {"energy_eV": 30, "distance_Å": {"r²SCAN": 1.429, "LDA": 1.405, "PBE0": 1.436, "ωB97M-V": 1.44, "Hartree–Fock": 1.471, "MP2": 1.433, "CCSD(T)": 1.44, "ZBL": 1.551, "Kr–C": 1.42, "Molière": 1.467}, "formulas'_errors_in_%_of_r²SCAN's_distance": {"ZBL": 8.5, "Kr–C": -0.7, "Molière": 2.6}, "of_the_methods_but_Hartree–Fock": {"spread_in_%_of_r²SCAN's_distance": 2.4, "against_ZBL": "all stop the atoms closer together"}}, {"energy_eV": 100, "distance_Å": {"r²SCAN": 1.15, "LDA": 1.141, "PBE0": 1.152, "ωB97M-V": 1.153, "Hartree–Fock": 1.169, "MP2": 1.151, "CCSD(T)": 1.155, "ZBL": 1.214, "Kr–C": 1.139, "Molière": 1.2}, "formulas'_errors_in_%_of_r²SCAN's_distance": {"ZBL": 5.5, "Kr–C": -0.9, "Molière": 4.3}, "of_the_methods_but_Hartree–Fock": {"spread_in_%_of_r²SCAN's_distance": 1.2, "against_ZBL": "all stop the atoms closer together"}}, {"energy_eV": 300, "distance_Å": {"r²SCAN": 0.896, "LDA": 0.893, "PBE0": 0.896, "ωB97M-V": 0.897, "Hartree–Fock": 0.902, "MP2": 0.897, "CCSD(T)": 0.898, "ZBL": 0.946, "Kr–C": 0.899, "Molière": 0.965}, "formulas'_errors_in_%_of_r²SCAN's_distance": {"ZBL": 5.6, "Kr–C": 0.3, "Molière": 7.6}, "of_the_methods_but_Hartree–Fock": {"spread_in_%_of_r²SCAN's_distance": 0.6, "against_ZBL": "all stop the atoms closer together"}}, {"energy_eV": 1000, "distance_Å": {"r²SCAN": 0.661, "LDA": 0.66, "PBE0": 0.661, "ωB97M-V": 0.661, "Hartree–Fock": 0.662, "ZBL": 0.693, "Kr–C": 0.663, "Molière": 0.721}, "formulas'_errors_in_%_of_r²SCAN's_distance": {"ZBL": 4.8, "Kr–C": 0.2, "Molière": 9.1}, "of_the_methods_but_Hartree–Fock": {"spread_in_%_of_r²SCAN's_distance": 0.2, "against_ZBL": "all stop the atoms closer together"}}, {"energy_eV": 3000, "distance_Å": {"r²SCAN": 0.4819, "LDA": 0.4812, "PBE0": 0.4818, "ωB97M-V": 0.4819, "Hartree–Fock": 0.4822, "ZBL": 0.4978, "Kr–C": 0.4786, "Molière": 0.518}, "formulas'_errors_in_%_of_r²SCAN's_distance": {"ZBL": 3.3, "Kr–C": -0.7, "Molière": 7.4}, "of_the_methods_but_Hartree–Fock": {"spread_in_%_of_r²SCAN's_distance": 0.1, "against_ZBL": "all stop the atoms closer together"}}]}, "momentum_transfer_cross_section": {"about": "The classical scattering integral of 1 − cos θ over the impact area, at that energy in the centre-of-mass frame, by our own quadrature. A calculated curve counts only where it's positive, so the pair's attraction is left out. The nuclear stopping is the energy that the moving atom loses to one at rest, integrated over the impact area, and so is that area times half its loss in a head-on collision. It's for the elements' mean masses, and leaves out electronic stopping.", "values": [{"energy_eV": 100, "area_Å²": {"r²SCAN": 4.8, "LDA": 4.71, "PBE0": 4.82, "ωB97M-V": 4.83, "Hartree–Fock": 4.98, "MP2": 4.8, "CCSD(T)": 4.84, "ZBL": 5.35, "Kr–C": 4.66, "Molière": 5.1}, "formulas'_errors_in_%_of_r²SCAN's_area": {"ZBL": 11.4, "Kr–C": -3.0, "Molière": 6.1}, "nuclear_stopping": {"Fe on Pb": {"energy_in_the_laboratory_eV": 127, "eV_Å²": {"r²SCAN": 204.0, "ZBL": 227.0}}, "Pb on Fe": {"energy_in_the_laboratory_eV": 471, "eV_Å²": {"r²SCAN": 757.0, "ZBL": 843.0}}}}, {"energy_eV": 300, "area_Å²": {"r²SCAN": 3.02, "LDA": 2.99, "PBE0": 3.02, "ωB97M-V": 3.02, "Hartree–Fock": 3.07, "MP2": 3.02, "CCSD(T)": 3.03, "ZBL": 3.32, "Kr–C": 2.99, "Molière": 3.39}, "formulas'_errors_in_%_of_r²SCAN's_area": {"ZBL": 10.1, "Kr–C": -1.0, "Molière": 12.3}, "nuclear_stopping": {"Fe on Pb": {"energy_in_the_laboratory_eV": 381, "eV_Å²": {"r²SCAN": 384.0, "ZBL": 423.0}}, "Pb on Fe": {"energy_in_the_laboratory_eV": 1413, "eV_Å²": {"r²SCAN": 1430.0, "ZBL": 1570.0}}}}, {"energy_eV": 1000, "area_Å²": {"r²SCAN": 1.67, "LDA": 1.66, "PBE0": 1.66, "ωB97M-V": 1.67, "Hartree–Fock": 1.67, "ZBL": 1.84, "Kr–C": 1.68, "Molière": 1.98}, "formulas'_errors_in_%_of_r²SCAN's_area": {"ZBL": 10.6, "Kr–C": 0.9, "Molière": 18.7}, "nuclear_stopping": {"Fe on Pb": {"energy_in_the_laboratory_eV": 1270, "eV_Å²": {"r²SCAN": 707.0, "ZBL": 782.0}}, "Pb on Fe": {"energy_in_the_laboratory_eV": 4710, "eV_Å²": {"r²SCAN": 2620.0, "ZBL": 2900.0}}}}, {"energy_eV": 3000, "area_Å²": {"r²SCAN": 0.918, "LDA": 0.916, "PBE0": 0.918, "ωB97M-V": 0.918, "Hartree–Fock": 0.919, "ZBL": 0.989, "Kr–C": 0.911, "Molière": 1.08}, "formulas'_errors_in_%_of_r²SCAN's_area": {"ZBL": 7.7, "Kr–C": -0.8, "Molière": 17.5}, "nuclear_stopping": {"Fe on Pb": {"energy_in_the_laboratory_eV": 3809, "eV_Å²": {"r²SCAN": 1170.0, "ZBL": 1260.0}}, "Pb on Fe": {"energy_in_the_laboratory_eV": 14131, "eV_Å²": {"r²SCAN": 4340.0, "ZBL": 4680.0}}}}]}, "electronic_states": {"about": "In r²SCAN. The screening is the energy as a share of the bare nuclei's repulsion. The spin is the excess of electrons with one spin over those with the other, or 2S. Where S² is well over S(S + 1), the determinant mixes several spin states, and its spin needn't be the true ground state's. Other methods' spins are given where their lowest configuration's differs. A dipole is positive if the second atom's end is. The next configuration's energy is over the lowest's, and is given only where one that was run lies within 1 eV. It has to differ in its numbers of σ, π, δ or φ electrons, or of doubly filled orbitals.", "values": [{"distance_Å": 0.35, "screening": 0.0871, "electrons": "39 σ, 45 π, 20 δ, 4 φ", "spin": 2, "S²": 2.01, "highest_filled_level_eV": -2.93, "dipole_D": -1.74, "next_configuration_eV": 0.1, "starts_tried": 18}, {"distance_Å": 0.4, "screening": 0.068, "electrons": "39 σ, 45 π, 20 δ, 4 φ", "spin": 2, "S²": 2.01, "highest_filled_level_eV": -2.67, "dipole_D": -1.3, "spin_in_other_methods": {"LDA": 0, "PBE0": 0, "ωB97M-V": 0}, "next_configuration_eV": 0.05, "starts_tried": 16}, {"distance_Å": 0.45, "screening": 0.0541, "electrons": "40 σ, 44 π, 20 δ, 4 φ", "spin": 0, "S²": 0.0, "highest_filled_level_eV": -3.73, "dipole_D": 1.94, "next_configuration_eV": 0.85, "starts_tried": 9}, {"distance_Å": 0.5, "screening": 0.0435, "electrons": "40 σ, 44 π, 20 δ, 4 φ", "spin": 0, "S²": 0.0, "highest_filled_level_eV": -4.71, "dipole_D": 3.17, "starts_tried": 7}, {"distance_Å": 0.6, "screening": 0.0281, "electrons": "40 σ, 44 π, 20 δ, 4 φ", "spin": 0, "S²": 0.0, "highest_filled_level_eV": -4.63, "dipole_D": 3.75, "starts_tried": 8}, {"distance_Å": 0.7, "screening": 0.0183, "electrons": "40 σ, 44 π, 20 δ, 4 φ", "spin": 0, "S²": 0.0, "highest_filled_level_eV": -4.37, "dipole_D": 4.0, "next_configuration_eV": 0.29, "starts_tried": 11}, {"distance_Å": 0.8, "screening": 0.0124, "electrons": "39 σ, 45 π, 20 δ, 4 φ", "spin": 2, "S²": 2.01, "highest_filled_level_eV": -4.6, "dipole_D": 1.21, "next_configuration_eV": 0.97, "starts_tried": 16}, {"distance_Å": 0.9, "screening": 0.00865, "electrons": "38 σ, 46 π, 20 δ, 4 φ", "spin": 2, "S²": 2.02, "highest_filled_level_eV": -4.71, "dipole_D": -2.27, "next_configuration_eV": 0.49, "starts_tried": 16}, {"distance_Å": 1.0, "screening": 0.00617, "electrons": "38 σ, 46 π, 20 δ, 4 φ", "spin": 2, "S²": 2.02, "highest_filled_level_eV": -5.29, "dipole_D": -0.96, "spin_in_other_methods": {"MP2": 4}, "next_configuration_eV": 0.48, "starts_tried": 15}, {"distance_Å": 1.1, "screening": 0.00443, "electrons": "39 σ, 45 π, 20 δ, 4 φ", "spin": 4, "S²": 6.01, "highest_filled_level_eV": -5.01, "dipole_D": 0.09, "spin_in_other_methods": {"MP2": 2}, "next_configuration_eV": 0.56, "starts_tried": 22}, {"distance_Å": 1.2, "screening": 0.00316, "electrons": "39 σ, 45 π, 20 δ, 4 φ", "spin": 2, "S²": 2.61, "highest_filled_level_eV": -4.76, "dipole_D": -1.01, "spin_in_other_methods": {"LDA": 0, "PBE0": 4, "Hartree–Fock": 6}, "next_configuration_eV": 0.04, "starts_tried": 47}, {"distance_Å": 1.3, "screening": 0.00223, "electrons": "40 σ, 44 π, 20 δ, 4 φ", "spin": 0, "S²": 0.61, "highest_filled_level_eV": -4.42, "dipole_D": -0.97, "spin_in_other_methods": {"Hartree–Fock": 6}, "next_configuration_eV": 0.27, "starts_tried": 41}, {"distance_Å": 1.4, "screening": 0.00156, "electrons": "41 σ, 44 π, 19 δ, 4 φ", "spin": 2, "S²": 2.57, "highest_filled_level_eV": -4.16, "dipole_D": 0.7, "spin_in_other_methods": {"LDA": 0, "Hartree–Fock": 6, "MP2": 4}, "next_configuration_eV": 0.1, "starts_tried": 42}, {"distance_Å": 1.5, "screening": 0.00106, "electrons": "41 σ, 44 π, 19 δ, 4 φ", "spin": 2, "S²": 2.49, "highest_filled_level_eV": -4.37, "dipole_D": 0.59, "spin_in_other_methods": {"Hartree–Fock": 6, "MP2": 6}, "next_configuration_eV": 0.35, "starts_tried": 39}, {"distance_Å": 1.6, "screening": 0.000703, "electrons": "41 σ, 44 π, 19 δ, 4 φ", "spin": 2, "S²": 2.48, "highest_filled_level_eV": -4.41, "dipole_D": 0.5, "spin_in_other_methods": {"Hartree–Fock": 6, "MP2": 6}, "next_configuration_eV": 0.3, "starts_tried": 38}, {"distance_Å": 1.8, "screening": 0.000267, "electrons": "41 σ, 44 π, 19 δ, 4 φ", "spin": 2, "S²": 2.62, "highest_filled_level_eV": -4.49, "dipole_D": -0.42, "spin_in_other_methods": {"MP2": 6}, "next_configuration_eV": 0.45, "starts_tried": 46}, {"distance_Å": 2.0, "screening": 2.3e-05, "electrons": "42 σ, 44 π, 18 δ, 4 φ", "spin": 2, "S²": 2.94, "highest_filled_level_eV": -4.54, "dipole_D": -0.81, "spin_in_other_methods": {"MP2": 6}, "next_configuration_eV": 0.12, "starts_tried": 46}, {"distance_Å": 2.2, "screening": -9.88e-05, "electrons": "42 σ, 44 π, 18 δ, 4 φ", "spin": 2, "S²": 3.19, "highest_filled_level_eV": -4.42, "dipole_D": -0.92, "next_configuration_eV": 0.11, "starts_tried": 44}, {"distance_Å": 2.4, "screening": -0.000155, "electrons": "41 σ, 44 π, 19 δ, 4 φ", "spin": 2, "S²": 3.39, "highest_filled_level_eV": -4.36, "dipole_D": -0.99, "next_configuration_eV": 0.09, "starts_tried": 45}]}, "convergence_with_the_basis": [{"distance_Å": 0.5, "r²SCAN_eV": {"double_zeta": 2721.2, "triple_zeta": 2672.0, "quadruple_zeta": 2667.5}, "triple_over_quadruple_in_%": 0.2}, {"distance_Å": 0.9, "r²SCAN_eV": {"double_zeta": 301.3, "triple_zeta": 295.0, "quadruple_zeta": 293.7}, "triple_over_quadruple_in_%": 0.4}, {"distance_Å": 1.4, "r²SCAN_eV": {"double_zeta": 34.78, "triple_zeta": 34.25, "quadruple_zeta": 34.17}, "triple_over_quadruple_in_%": 0.2}, {"distance_Å": 1.8, "r²SCAN_eV": {"double_zeta": 4.652, "triple_zeta": 4.554, "quadruple_zeta": 4.539}, "triple_over_quadruple_in_%": 0.3}], "against_VASP": {"about": "How close VASP's PAW files can come. These are other runs than those above: r²SCAN without spin and with Fermi smearing of 0.3 eV, for the pair and its atoms, so that both codes treat spin and occupations alike. The values are free energies. VASP had its PBE-made files, a cubic box of 11 Å and the stated cutoff. Its error is against PySCF with all electrons, and includes those of its frozen cores, its overlapping spheres, its cutoff and its box, and that of PySCF's basis. The box's reached 3.5% in tests with Cs, at 3 eV. VASP's error is given as a percentage only where the all-electron repulsion is over 3 eV. A null is a run that didn't converge or finish, as VASP's may not where its spheres overlap far.", "values": [{"distance_Å": 1.0, "all_electrons_eV": 186.7, "VASP_eV": {"Fe and Pb at 400 eV": 16.79, "Fe_pv and Pb_d at 400 eV": 88.01, "Fe_sv_GW and Pb_sv_GW at 900 eV": 219.5}, "error_in_%": {"Fe and Pb at 400 eV": -91.0, "Fe_pv and Pb_d at 400 eV": -52.9, "Fe_sv_GW and Pb_sv_GW at 900 eV": 17.5}}, {"distance_Å": 1.1, "all_electrons_eV": 121.1, "VASP_eV": {"Fe and Pb at 400 eV": 8.503, "Fe_pv and Pb_d at 400 eV": 55.06, "Fe_sv_GW and Pb_sv_GW at 900 eV": 134.3}, "error_in_%": {"Fe and Pb at 400 eV": -93.0, "Fe_pv and Pb_d at 400 eV": -54.5, "Fe_sv_GW and Pb_sv_GW at 900 eV": 10.9}}, {"distance_Å": 1.2, "all_electrons_eV": 78.06, "VASP_eV": {"Fe and Pb at 400 eV": 4.815, "Fe_pv and Pb_d at 400 eV": 37.91, "Fe_sv_GW and Pb_sv_GW at 900 eV": 82.6}, "error_in_%": {"Fe and Pb at 400 eV": -93.8, "Fe_pv and Pb_d at 400 eV": -51.4, "Fe_sv_GW and Pb_sv_GW at 900 eV": 5.8}}, {"distance_Å": 1.3, "all_electrons_eV": 49.64, "VASP_eV": {"Fe and Pb at 400 eV": 3.393, "Fe_pv and Pb_d at 400 eV": 27.92, "Fe_sv_GW and Pb_sv_GW at 900 eV": 51.15}, "error_in_%": {"Fe and Pb at 400 eV": -93.2, "Fe_pv and Pb_d at 400 eV": -43.8, "Fe_sv_GW and Pb_sv_GW at 900 eV": 3.0}}, {"distance_Å": 1.4, "all_electrons_eV": 31.24, "VASP_eV": {"Fe and Pb at 400 eV": 2.85, "Fe_pv and Pb_d at 400 eV": 20.8, "Fe_sv_GW and Pb_sv_GW at 900 eV": 31.67}, "error_in_%": {"Fe and Pb at 400 eV": -90.9, "Fe_pv and Pb_d at 400 eV": -33.4, "Fe_sv_GW and Pb_sv_GW at 900 eV": 1.4}}, {"distance_Å": 1.5, "all_electrons_eV": 19.27, "VASP_eV": {"Fe and Pb at 400 eV": 2.407, "Fe_pv and Pb_d at 400 eV": 14.96, "Fe_sv_GW and Pb_sv_GW at 900 eV": 19.4}, "error_in_%": {"Fe and Pb at 400 eV": -87.5, "Fe_pv and Pb_d at 400 eV": -22.4, "Fe_sv_GW and Pb_sv_GW at 900 eV": 0.7}}, {"distance_Å": 1.6, "all_electrons_eV": 11.34, "VASP_eV": {"Fe and Pb at 400 eV": 1.729, "Fe_pv and Pb_d at 400 eV": 9.976, "Fe_sv_GW and Pb_sv_GW at 900 eV": 11.42}, "error_in_%": {"Fe and Pb at 400 eV": -84.8, "Fe_pv and Pb_d at 400 eV": -12.0, "Fe_sv_GW and Pb_sv_GW at 900 eV": 0.7}}, {"distance_Å": 1.8, "all_electrons_eV": 2.542, "VASP_eV": {"Fe and Pb at 400 eV": -0.102, "Fe_pv and Pb_d at 400 eV": 2.668, "Fe_sv_GW and Pb_sv_GW at 900 eV": 2.589}}, {"distance_Å": 2.0, "all_electrons_eV": -1.193, "VASP_eV": {"Fe and Pb at 400 eV": -1.756, "Fe_pv and Pb_d at 400 eV": -1.101, "Fe_sv_GW and Pb_sv_GW at 900 eV": -1.167}}, {"distance_Å": 2.2, "all_electrons_eV": -2.57, "VASP_eV": {"Fe and Pb at 400 eV": -2.685, "Fe_pv and Pb_d at 400 eV": -2.526, "Fe_sv_GW and Pb_sv_GW at 900 eV": -2.553}}, {"distance_Å": 2.4, "all_electrons_eV": -2.875, "VASP_eV": {"Fe and Pb at 400 eV": -2.894, "Fe_pv and Pb_d at 400 eV": -2.85, "Fe_sv_GW and Pb_sv_GW at 900 eV": -2.863}}]}, "notes_on_the_results": {"doubts": ["At 1, 1.3, 1.4, 1.5, 1.6 Å a coupled-cluster amplitude is over 0.25, so one determinant describes the pair poorly, and MP2 and CCSD(T) are less sure there."]}, "run_times": ["a free atom's levels in PySCF, in r²SCAN and then Hartree–Fock, to choose its frozen core, 2 runs (1 atoms): 9 s each on 16 vCPUs (AMD EPYC).", "all-electron runs of a free atom in PySCF: a search of its configurations in r²SCAN, and then LDA, PBE0, ωB97M-V, Hartree–Fock, MP2 and CCSD(T), 2 runs (1 atoms): 84 to 88 s each on 16 vCPUs (AMD EPYC).", "all-electron runs of the pair at each distance in PySCF: a search of its configurations in r²SCAN, and then LDA, PBE0, ωB97M-V, Hartree–Fock, MP2 and CCSD(T) (2 atoms): 10,647 s on 32 vCPUs (AMD EPYC).", "a search of the pair's configurations, in all-electron Hartree–Fock in PySCF (2 atoms): 9,068 s on 32 vCPUs (AMD EPYC).", "all-electron runs of a free atom in PySCF, from each high-spin filling of its s and d orbitals: r²SCAN, LDA, PBE0, ωB97M-V, Hartree–Fock, MP2 and CCSD(T) (1 atoms): 106 s on 16 vCPUs (AMD EPYC).", "all-electron r²SCAN single points without spin in PySCF, of the pair and its atoms (2 atoms): 535 s on 16 vCPUs (Intel Xeon)."]}